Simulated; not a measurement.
{"material": "amorphous SiO₂/largely crystalline HfO₂ with an oxide layer of 75% Dy and 25% Sc", "family": "dipole layers between amorphous silica and largely crystalline hafnia", "design": {"dopant": "Sc", "codopant": "Dy", "share": 75}, "added_cations_1e14_per_cm2": {"Dy": 5.44, "Sc": 1.81}, "method": "Learned potentials made this structure. NEP89 quenched the two films, and PET-MAD relaxed them, and then, with every mass set to 25 u, melted the middle of the stack at 5000 K, held it at 3200 K for 4.5 ps, cooled it to 1400 K in 9 ps and then to 100 K, and relaxed it. r²SCAN in our DFT code at 500 eV (PAW, Γ point, dipole correction) then relaxed it for up to 12 steps, towards 0.12 eV/Å. Atoms tagged 0 stayed where the potentials put them, and those tagged 2 moved as one body. The undoped stacks' and crystalline oxides' values were calculated beforehand in our DFT code, with the same PAW files. A threshold shift is the vacuum step of a blank, which is the same stack with a layer of HfO₂, less this stack's. The learned potential is poor for open 4f shells, so it melted Y in place of Dy, and only the DFT relaxation tells the two apart. There Dy is trivalent, with its 4f electrons held in the core, so their levels are left out of the gap.", "check_against_measurements": "This method missed its check: for six elements, differences between mean shifts were 0.32 V off, where 0.25 was allowed and predicting no change gives 0.44. That supports a large change's direction, and not its size. The other quantities are unchecked. Measured with Dy alone, in other stacks: about −0.25 V from a 1 nm cap, of which an unknown share reached the interface (Van Elshocht et al., Journal of Vacuum Science and Technology B 27, 209, 2009). Measured with Sc alone, in other stacks: −0.05 V for a whole film of its oxide, with fixed charge taken out (Adachi et al., ECS Transactions 11(4), 157, 2007).", "limits": "There is no silicon channel, gate metal or fixed charge, and the layer was put at the interface by hand. The potentials have no explicit long-range electrostatics. PET-MAD's energies favour large dipoles more than r²SCAN's do, so it probably exaggerates differences between layers. The slab's free faces can set its gap. The melt's height is fixed by an assumed volume for each oxide, which the added thickness mostly repeats.", "note": "This is one small glass. Its step scatters from glass to glass by 0.6 to 1.2 V, depending on the layer, so only the mean of many is a prediction. A state's shares are as our DFT code divides it among the atoms, and another division would give other shares.", "caution": "Some of these results are doubtful; see the notes after them.", "zero_of_the_shifts": "The blank only adds HfO₂ to HfO₂, which should shift nothing, yet its vacuum step lies 0.26 ± 0.05 V from that of the stack with no layer, for an unknown cause. So the zero of these shifts is unsure by about that much, and those from the blank were mostly more negative than the measured ones.", "threshold_shift_of_all_cells_V": {"mean": -0.432, "standard_error": 0.078, "cells": 127, "mean_from_the_stack_with_no_layer": -0.169}, "r2SCAN": {"vacuum_step_hafnia_less_silica_eV": -0.868, "slab_gap_eV": 4.296, "highest_filled_state_shares": {"O": 0.95, "Si": 0.0, "Hf": 0.04, "Dy": 0.0, "Sc": 0.0}, "lowest_empty_state_shares": {"O": 0.35, "Si": 0.0, "Hf": 0.3, "Dy": 0.02, "Sc": 0.33}, "threshold_shift_V": -0.423, "largest_force_left_eV_per_angstrom": 0.117, "dopants": {"Dy": {"effective_coordination_number": 5.32, "oxygen_bond_angstrom": 2.257, "share_of_its_oxygens_on_Si": 0.33, "share_of_its_oxygens_on_Hf": 0.67}, "Sc": {"effective_coordination_number": 5.45, "oxygen_bond_angstrom": 2.124, "share_of_its_oxygens_on_Si": 0.0, "share_of_its_oxygens_on_Hf": 0.91}}, "Si_O_Si_bridges": 44, "oxygens_on_one_Si": 8, "O_O_bonds": 0}, "structure_from_the_learned_potentials": {"cell_angstrom": [10.5, 10.5, 29.0], "elements": "O Si O Si O O O Si Si Si Si O O O O O O O Si O O O O O O O O Si Si O O O Si Si Si Si O O O O O Si O Si Si O O Si O O O Si Si Si O O Si O O O O O O O O O O Si Si O O Si O O O Hf Hf O O O O Hf Hf O O Hf O O O Hf Hf O Hf O O O O O O Hf Hf Hf O Hf Hf O O O O O O O O O Hf Hf Hf O O O O Hf Hf O O O Hf O O Hf O Hf Hf O Hf O O O O Hf O O O O O Dy Dy Dy O Dy O Sc O O O O O O Sc O Dy O Dy O", "tags": "00011100100010000111001100100010110000110000111000011111110011111011111012211122112222122111112111222211121111111112222122222211112121212212222211111111111111111111", "positions_angstrom": [[5.39, 8.342, 5.804], [2.246, 3.444, 5.888], [2.34, 6.485, 7.872], [3.811, 7.37, 10.852], [8.923, 5.543, 10.444], [7.185, 9.782, 13.158], [1.194, 2.421, 5.17], [0.856, 8.887, 6.386], [7.734, 4.545, 10.048], [4.861, 2.137, 6.502], [2.404, 6.354, 6.243], [0.125, 1.775, 7.495], [9.939, 9.351, 10.146], [1.341, 10.381, 5.949], [5.27, 7.155, 8.119], [6.27, 3.005, 6.514], [5.158, 4.375, 8.362], [1.853, 4.147, 13.795], [2.727, 0.513, 11.845], [0.585, 8.443, 14.759], [3.773, 2.955, 5.595], [7.704, 4.504, 8.398], [9.637, 0.087, 12.459], [3.866, 5.757, 10.493], [3.962, 6.274, 5.874], [1.108, 8.76, 7.984], [1.58, 9.783, 11.791], [6.443, 4.4, 7.367], [5.823, 9.786, 6.417], [7.312, 9.922, 5.829], [7.765, 0.168, 10.632], [1.628, 7.661, 5.648], [4.836, 4.595, 9.92], [8.3, 3.265, 12.597], [0.986, 2.712, 8.475], [5.941, 8.342, 8.975], [6.418, 5.698, 6.375], [5.719, 9.681, 8.046], [3.729, 0.602, 10.522], [2.551, 7.971, 10.041], [4.353, 1.982, 8.053], [0.433, 1.247, 5.992], [5.031, 0.62, 5.944], [8.786, 10.09, 6.381], [10.484, 9.444, 11.682], [5.13, 8.201, 10.383], [3.555, 7.37, 12.449], [1.553, 7.498, 8.885], [9.752, 8.802, 6.118], [9.444, 0.815, 5.53], [1.853, 4.984, 5.553], [0.493, 4.586, 13.039], [10.476, 5.213, 10.122], [10.072, 7.487, 13.927], [3.529, 0.105, 13.212], [2.046, 1.895, 12.246], [8.01, 0.313, 12.276], [4.165, 3.191, 10.369], [0.121, 3.906, 9.122], [8.699, 10.322, 7.997], [7.531, 8.371, 9.305], [6.265, 4.991, 10.585], [4.499, 3.333, 14.319], [0.369, 6.605, 9.441], [1.957, 1.907, 9.462], [2.088, 3.343, 7.487], [0.824, 4.987, 11.485], [8.481, 9.709, 9.502], [3.6, 1.899, 9.522], [8.097, 3.253, 10.958], [7.739, 1.788, 12.941], [5.295, 6.881, 6.518], [3.596, 7.455, 19.956], [7.817, 0.543, 23.826], [7.489, 9.293, 22.012], [7.279, 7.46, 18.426], [7.334, 0.738, 18.089], [0.835, 7.499, 20.18], [10.258, 0.548, 23.775], [4.96, 9.299, 21.816], [6.152, 7.488, 20.14], [2.142, 3.936, 18.176], [1.127, 4.043, 22.301], [2.566, 4.042, 23.828], [5.007, 7.547, 23.774], [8.963, 5.793, 23.401], [0.83, 5.572, 18.117], [7.817, 4.043, 23.83], [2.24, 2.293, 22.014], [10.098, 2.317, 19.627], [7.399, 5.685, 14.997], [3.876, 8.568, 17.704], [7.418, 4.107, 18.468], [6.221, 0.695, 20.143], [2.567, 0.542, 23.827], [8.928, 7.788, 19.53], [3.088, 6.745, 15.175], [0.79, 0.614, 20.242], [7.489, 2.294, 22.014], [3.712, 5.792, 23.402], [3.712, 9.291, 23.401], [6.377, 4.044, 22.303], [3.401, 2.952, 16.845], [9.992, 5.778, 19.627], [10.252, 9.354, 19.774], [2.239, 9.293, 22.013], [0.797, 2.302, 17.928], [6.442, 9.361, 18.221], [8.558, 2.448, 18.129], [0.916, 3.941, 20.075], [4.645, 8.937, 15.406], [6.11, 4.072, 20.14], [5.652, 0.844, 16.195], [3.441, 5.766, 17.804], [4.828, 2.177, 19.717], [1.126, 0.543, 22.302], [8.963, 2.293, 23.403], [10.258, 4.048, 23.772], [10.212, 2.3, 21.817], [8.525, 5.795, 18.108], [7.818, 7.543, 23.827], [1.127, 7.543, 22.299], [8.962, 9.293, 23.402], [2.567, 7.541, 23.825], [10.211, 9.302, 21.816], [10.21, 5.802, 21.816], [4.608, 5.744, 19.702], [3.566, 3.855, 19.617], [8.984, 0.299, 19.201], [4.654, 7.013, 16.395], [2.239, 5.792, 22.013], [3.974, 10.415, 16.839], [6.376, 7.543, 22.302], [6.013, 2.479, 18.124], [6.376, 0.542, 22.301], [7.02, 4.207, 16.321], [7.49, 5.792, 22.015], [10.258, 7.548, 23.772], [6.783, 7.442, 16.377], [3.712, 2.292, 23.403], [4.962, 2.299, 21.819], [5.007, 4.047, 23.774], [5.008, 0.544, 23.773], [4.96, 5.802, 21.818], [7.59, 4.47, 13.423], [2.721, 8.719, 14.081], [3.739, 5.344, 13.607], [6.93, 9.417, 15.204], [3.954, 0.53, 18.818], [2.749, 2.103, 14.247], [5.51, 6.014, 14.723], [5.306, 2.94, 16.096], [2.284, 0.299, 15.807], [5.901, 5.893, 18.16], [9.88, 3.405, 13.013], [0.75, 9.265, 18.011], [10.466, 5.89, 13.857], [8.546, 7.4, 14.519], [4.847, 9.137, 19.692], [8.888, 4.082, 19.95], [2.048, 7.44, 18.354], [10.202, 8.002, 12.369], [0.166, 0.348, 16.78], [8.443, 0.039, 16.483]]}, "structure_after_r2SCAN": {"cell_angstrom": [10.5, 10.5, 29.0], "elements": "O Si O Si O O O Si Si Si Si O O O O O O O Si O O O O O O O O Si Si O O O Si Si Si Si O O O O O Si O Si Si O O Si O O O Si Si Si O O Si O O O O O O O O O O Si Si O O Si O O O Hf Hf O O O O Hf Hf O O Hf O O O Hf Hf O Hf O O O O O O Hf Hf Hf O Hf Hf O O O O O O O O O Hf Hf Hf O O O O Hf Hf O O O Hf O O Hf O Hf Hf O Hf O O O O Hf O O O O O Dy Dy Dy O Dy O Sc O O O O O O Sc O Dy O Dy O", "tags": "00011100100010000111001100100010110000110000111000011111110011111011111012211122112222122111112111222211121111111112222122222211112121212212222211111111111111111111", "positions_angstrom": [[5.39, 8.342, 5.804], [2.246, 3.444, 5.888], [2.34, 6.485, 7.872], [3.853, 7.306, 10.8], [8.94, 5.47, 10.493], [7.062, 9.606, 12.881], [1.194, 2.421, 5.17], [0.856, 8.887, 6.386], [7.776, 4.46, 10.034], [4.861, 2.137, 6.502], [2.404, 6.354, 6.243], [0.125, 1.775, 7.495], [9.94, 9.232, 10.092], [1.341, 10.381, 5.949], [5.27, 7.155, 8.119], [6.27, 3.005, 6.514], [5.158, 4.375, 8.362], [1.812, 3.941, 13.785], [2.716, 0.375, 11.756], [0.412, 8.346, 14.672], [3.773, 2.955, 5.595], [7.704, 4.504, 8.398], [9.594, -0.154, 12.451], [3.914, 5.686, 10.466], [3.962, 6.274, 5.874], [1.108, 8.76, 7.984], [1.566, 9.634, 11.733], [6.443, 4.4, 7.367], [5.823, 9.786, 6.417], [7.312, 9.922, 5.829], [7.815, 0.149, 10.532], [1.628, 7.661, 5.648], [4.876, 4.507, 9.926], [8.341, 3.089, 12.434], [0.986, 2.712, 8.475], [5.941, 8.342, 8.975], [6.418, 5.698, 6.375], [5.719, 9.681, 8.046], [3.704, 0.502, 10.425], [2.615, 7.945, 9.989], [4.353, 1.982, 8.053], [0.433, 1.247, 5.992], [5.031, 0.62, 5.944], [8.786, 10.09, 6.381], [10.482, 9.275, 11.622], [5.171, 8.164, 10.392], [3.577, 7.243, 12.372], [1.553, 7.498, 8.885], [9.752, 8.802, 6.118], [9.444, 0.815, 5.53], [1.853, 4.984, 5.553], [0.485, 4.426, 13.019], [10.499, 5.19, 10.147], [9.995, 7.308, 13.796], [3.545, -0.062, 13.08], [1.987, 1.726, 12.161], [7.988, 0.165, 12.174], [4.181, 3.12, 10.377], [0.121, 3.906, 9.122], [8.699, 10.322, 7.997], [7.54, 8.323, 9.251], [6.305, 4.847, 10.609], [4.452, 3.054, 14.022], [0.395, 6.592, 9.486], [1.953, 1.904, 9.451], [2.088, 3.343, 7.487], [0.868, 4.918, 11.496], [8.499, 9.645, 9.453], [3.591, 1.851, 9.506], [8.191, 3.088, 10.792], [7.764, 1.639, 12.841], [5.295, 6.881, 6.518], [3.578, 6.938, 19.546], [7.848, 0.057, 23.404], [7.52, 8.807, 21.59], [7.267, 7.031, 18.077], [7.326, 0.288, 17.736], [0.847, 7.009, 19.754], [10.288, 0.062, 23.353], [4.991, 8.814, 21.394], [6.138, 7.01, 19.748], [2.116, 3.444, 17.798], [1.157, 3.557, 21.879], [2.597, 3.556, 23.405], [5.038, 7.062, 23.352], [8.993, 5.308, 22.979], [0.814, 5.073, 17.699], [7.848, 3.557, 23.408], [2.27, 1.807, 21.591], [10.132, 1.803, 19.164], [7.357, 5.403, 14.786], [3.823, 8.169, 17.375], [7.451, 3.648, 18.068], [6.313, 0.299, 19.718], [2.598, 0.056, 23.405], [8.926, 7.313, 19.157], [2.994, 6.469, 14.914], [0.827, 0.12, 19.808], [7.52, 1.809, 21.592], [3.742, 5.307, 22.98], [3.743, 8.806, 22.979], [6.407, 3.559, 21.88], [3.431, 2.377, 16.466], [9.992, 5.33, 19.203], [10.267, 8.885, 19.358], [2.27, 8.807, 21.591], [0.8, 1.838, 17.478], [6.392, 8.906, 17.859], [8.555, 1.972, 17.721], [0.968, 3.425, 19.643], [4.625, 8.574, 15.107], [6.14, 3.614, 19.735], [5.696, 0.425, 15.853], [3.444, 5.273, 17.392], [4.865, 1.734, 19.327], [1.156, 0.058, 21.88], [8.994, 1.808, 22.981], [10.288, 3.563, 23.349], [10.242, 1.814, 21.395], [8.518, 5.367, 17.675], [7.848, 7.057, 23.404], [1.158, 7.058, 21.877], [8.993, 8.807, 22.98], [2.597, 7.056, 23.403], [10.242, 8.817, 21.393], [10.241, 5.316, 21.394], [4.611, 5.241, 19.298], [3.588, 3.372, 19.2], [9.002, -0.179, 18.799], [4.604, 6.625, 16.083], [2.27, 5.306, 21.59], [4.0, 10.04, 16.531], [6.407, 7.058, 21.879], [6.02, 2.069, 17.717], [6.407, 0.057, 21.878], [7.048, 3.783, 15.927], [7.52, 5.307, 21.593], [10.289, 7.062, 23.35], [6.738, 7.039, 16.049], [3.743, 1.806, 22.981], [4.992, 1.813, 21.396], [5.038, 3.562, 23.352], [5.038, 0.059, 23.351], [4.991, 5.316, 21.395], [7.604, 4.33, 13.138], [2.676, 8.537, 13.914], [3.674, 5.079, 13.317], [6.869, 9.022, 14.887], [3.979, 0.081, 18.508], [2.689, 1.876, 14.195], [5.446, 5.635, 14.442], [5.38, 2.519, 15.708], [2.308, -0.166, 15.499], [5.898, 5.45, 17.766], [9.898, 3.232, 12.912], [0.71, 8.717, 17.595], [10.436, 5.723, 13.844], [8.438, 7.217, 14.224], [4.777, 8.62, 19.305], [8.936, 3.619, 19.508], [2.029, 6.942, 17.926], [10.292, 7.789, 12.253], [0.113, -0.348, 16.214], [8.396, -0.485, 16.131]]}, "notes_on_the_results": {"known_limit": "Where our DFT code holds a lanthanide's 4f shell in the core, it uses pslibrary's PAW files with an added f projector. That projector was set by agreement with VASP, so a repeat in VASP isn't wholly independent. "}, "run_times": ["melt and quench of 2 cells with the learned potential PET-MAD, 64 runs (164 atoms): 2,870 to 5,125 s each on 4 vCPUs (AMD EPYC).", "r²SCAN relaxation in our DFT code, 128 runs (164 atoms): 122 to 1,159 s each on 16 vCPUs (AMD EPYC, Intel Xeon).", "HSE06 single point in our DFT code, 4 runs (164 atoms): 461 to 818 s each on 16 vCPUs (AMD EPYC, Intel Xeon)."]}